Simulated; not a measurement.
{"formula": "SiO2", "space_group": "Cc", "property": "dielectric response", "method": {"name": "r²SCAN perturbation theory, at 0 K", "program": "dft", "known_error": "In our tests against measurements, in r²SCAN, electronic permittivities of main-group and closed-shell compounds were typically 4% too high (65 crystals), and static ones under 20 were 4% off (85, mostly measured at room temperature)."}, "notes": ["The indices and the reflectance, at normal incidence, hold well below the gap and above the vibrations, and the polarisability is by Clausius and Mossotti's relation. A single permittivity is a mean over directions, and the single index and the reflectance follow from the mean electronic permittivity. The principal indices are listed lowest first, and the birefringence is their spread.", "Tensors have x along a and y in the plane of a and b, and a Born tensor is that of the atom at its site's listed position, with a row for each direction of the field. An element's sites are numbered in the structure's order.", "The listed frequencies are harmonic, at Γ and transverse, with each degenerate set given once. Stability away from Γ wasn't calculated.", "The static permittivity is for a cell that keeps its shape, so it leaves out any part from a piezoelectric strain.", "The remaining notes are on the crystal's structure and ground state.", "The gap in r²SCAN is typically 20 to 30% too narrow, by our tests."], "caution": "The crystal's structure or ground state is in some doubt; see the notes after the results.", "structure": {"cell": {"a": 5.053, "b": 8.613, "c": 8.282, "beta": 91.94}, "sites": [["Si", "4a", 0, 0.1262, 0], ["Si", "4a", 0.0026, 0.2096, 0.6257], ["O", "4a", 0.2995, 0.1562, 0.0661], ["O", "4a", 0.301, 0.2705, 0.6041], ["O", "4a", 0.4402, 0.4433, 0.0183], ["O", "4a", 0.4624, 0.328, 0.313]], "relaxed_in": "r²SCAN", "starting_structure": "a calculated one from the Materials Project"}, "values": {"static_permittivity": 3.81, "electronic_permittivity": 2.14, "ionic_permittivity": 1.66, "refractive_index": 1.46, "principal_refractive_indices": [1.462, 1.463, 1.466], "birefringence": 0.003, "reflectance_below_the_gap": 0.035, "electronic_polarisability_Å3_per_formula_unit": 2.97, "static_permittivity_tensor": [[3.8, 0, -0.1], [0, 3.79, 0], [-0.1, 0, 3.83]], "electronic_permittivity_tensor": [[2.14, 0, 0], [0, 2.14, 0], [0, 0, 2.15]], "born_charges_e": [{"site": "Si1", "mean": 3.35, "tensor": [[3.3, -0.22, -0.15], [0.21, 3.36, 0.1], [0.09, -0.3, 3.4]]}, {"site": "Si2", "mean": 3.36, "tensor": [[3.36, -0.2, 0.1], [0.27, 3.31, 0.11], [-0.15, -0.26, 3.4]]}, {"site": "O1", "mean": -1.65, "tensor": [[-2.25, -0.66, -0.47], [-0.66, -1.49, -0.26], [-0.49, -0.26, -1.22]]}, {"site": "O2", "mean": -1.67, "tensor": [[-2.32, -0.7, 0.48], [-0.71, -1.43, 0.29], [0.5, 0.3, -1.28]]}, {"site": "O3", "mean": -1.67, "tensor": [[-1.06, -0.03, -0.02], [-0.04, -2.66, 0.54], [-0.02, 0.55, -1.29]]}, {"site": "O4", "mean": -1.72, "tensor": [[-1.04, -0.02, 0.07], [0.04, -1.1, -0.28], [0.08, -0.46, -3.01]]}], "infrared_active_frequencies_cm-1": [44, 66, 77, 118, 218, 236, 277, 295, 317, 350, 359, 395, 406, 441, 442, 457, 459, 470, 499, 704, 760, 781, 782, 784, 803, 1080, 1081, 1091, 1091, 1105, 1163, 1184, 1251], "permittivity_that_each_adds": [0.0, 0.02, 0.0, 0.0, 0.01, 0.0, 0.02, 0.03, 0.0, 0.0, 0.0, 0.01, 0.02, 0.31, 0.1, 0.08, 0.08, 0.22, 0.1, 0.0, 0.0, 0.01, 0.01, 0.03, 0.0, 0.09, 0.08, 0.1, 0.11, 0.14, 0.05, 0.0, 0.0], "other_optical_frequencies_cm-1": [], "highest_polar_longitudinal_frequency_cm-1": 1277}, "measured": ["Measured on SiO2 (amorphous): electronic permittivity 2.13.", "Measured on SiO2 (phase not stated): electronic permittivity 2.3 (square of refractive index).", "Measured on SiO2 (amorphous): electronic permittivity 2.098 (extrapolated from visible refractive index, refractive index dispersion).", "Measured on SiO2 (rutile (stishovite), P42/mnm): highest zone-centre phonon 967 cm⁻¹ (Raman scattering).", "Measured on SiO2 (P42/mnm): highest zone-centre phonon 966.2 cm⁻¹ (Raman).", "Measured: refractive index 1.47 (tridymite, at 589 nm, average over directions).", "Measured: size of the birefringence 0.004 (tridymite (monoclinic), at 589 nm).", "Measured on SiO2 (phase not stated): static permittivity 4 (298 K).", "Measured on SiO2 (phase not stated): static permittivity 3.9."], "ground_state": {"method": "r²SCAN", "program": "dft", "energy_above_hull_meV_per_atom": 8, "magnetic_order": "none"}, "notes_on_the_results": {"notes": ["Of the 1.66 that the ions add to the mean permittivity, 0.31 comes from the vibration at 441 cm⁻¹ (kinetic energy 71% O and 29% Si), 0.22 from that at 470 cm⁻¹ (63% O and 37% Si) and 0.14 from that at 1105 cm⁻¹ (82% O and 18% Si). The polar vibrations' mean frequency, weighted by what each adds and taken over inverse squares, is 540 cm⁻¹. That leaves out those under 295 cm⁻¹, which together add only 0.05.", "The lowest optical vibration's kinetic energy is 75% O and 25% Si, and the highest one's 78% O and 22% Si.", "The remaining notes are on the crystal's structure and ground state.", "The crystal lies 8 meV per atom above another structure of this formula, a measured one (COD 9005017) in space group P3_221."]}, "run_times": {"this_property": ["r²SCAN DFPT Γ-point phonons, permittivity and Born charges with their ground state (12 atoms, 48 k-points, further k-points of its own for the field's response): 19 s on 16 vCPUs (AMD EPYC)."]}}